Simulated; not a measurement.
{"formula": "BaAu2O4", "space_group": "I4_1/a", "property": "surface energy and band edges", "of": {"face": "(0 0 1)", "terminations": ["half a plane of O, with Ba at 0.47 Å beneath it as cut", "half a plane of O, with 2 Au at 0.81 Å beneath it as cut"]}, "method": {"name": "r²SCAN on a slab", "program": "dft", "known_error": "In our r²SCAN tests on ten faces, ionisation energies were 0.8 eV too low on average and up to 1.7 (MgO and ZnO), and seven faces' affinities 0.4 eV off on average and up to 1.2; the surface energy is untested."}, "notes": ["The band edges given are the crystal's own.", "The surface stress is rough: in our test on one face of a metal, it went from 0.8 to 1.9 N/m with the mesh and the thickness.", "The cut leaves half of one plane on each side, and a face that ends in a whole plane can have very different values.", "The slab's two sides differ, so its energy and stress are their means, and any pair of numbers is in the order of the terminations.", "The slab is bare and stoichiometric. A learned potential (PET-OMat) chose its cut and starting positions, from which r²SCAN relaxed it, with its middle held. A reconstruction may have been missed.", "The values leave out spin–orbit coupling.", "The remaining notes are on the crystal's structure and ground state.", "In our tests on compounds of Rh, Ir, Pd, Pt or Au with oxygen or a halogen, the gap in r²SCAN was typically 30 to 50% narrower than HSE06's, which may itself be too wide."], "caution": "Some of these results are doubtful; see the notes after them.", "structure": {"origin_choice": 2, "cell": {"a": 6.472, "c": 10.27}, "sites": [["Ba", "4a", 0, 0.25, 0.125], ["Au", "8d", 0, 0, 0.5], ["O", "16f", 0.1491, 0.0153, 0.3291]], "relaxed_in": "r²SCAN", "starting_structure": "a measured one from the Crystallography Open Database", "slab": {"atoms": 112, "thickness_A": 20.5, "surface_cell": {"a": 6.47, "b": 12.94, "gamma": 90.0}}}, "values": {"mean_surface_energy_J_per_m2": 1.64, "ionisation_energy_eV": [5.47, 6.68], "electron_affinity_eV": [3.63, 4.84], "work_function_eV": [5.25, 6.45], "mean_tensile_surface_stress_averaged_over_directions_N_per_m": -1.0, "outer_atoms_move_out_from_slab_middle_A": [{"O": -0.08}, {"O": -0.04}]}, "ground_state": {"method": "r²SCAN", "program": "dft", "energy_above_hull_meV_per_atom": 0, "magnetic_order": "none"}, "notes_on_the_results": {"notes": ["Relaxing forms new Au–O bonds of 2.03 Å in place of severed ones.", "The slab has no gap, because its faces have states of their own or charge passes between them. Moments or a larger reconstruction could open a gap and lower the energy.", "A calculation of the band edges in HSE06 failed.", "The cut breaks 9.5 Au–O (2.01 Å) and 9.5 Ba–O (2.76 to 2.77 Å) bonds per nm², for the two new faces together.", "Another cut of this face gives 1.36 J/m².", "Another cut of this face, which the learned potential puts about as low or lower, wasn't calculated to the end or failed a check."]}, "run_times": {"this_property": ["The learned potential PET-OMat, first guess at the structure, which DFT may not use (14 atoms): 8 s on 4 vCPUs (Intel Xeon).", "The learned potential PET-OMat, screening and relaxations of candidate slabs, 3 runs (at most 128 atoms): from 83 s (1 face) to 6.6 min (12 faces) on 16 vCPUs (Intel Xeon), summing to 11 min.", "r²SCAN relaxation in a fixed cell, 10 runs (cell with vacuum): from 62 s (56 atoms, 6 k-points, 11 steps) to 9.3 min (112 atoms, 18 k-points, 7 steps) on 16 vCPUs (AMD EPYC), summing to 34 min.", "r²SCAN single point, 24 runs: from 10 s (28 atoms, 30 k-points) to 10 min (112 atoms, 45 k-points, cell with vacuum) on 16 vCPUs (AMD EPYC), summing to 55 min.", "r²SCAN single point (14 atoms, 60 k-points): 14 s on 4 vCPUs (AMD EPYC).", "r²SCAN single point with band energies, 3 runs (bands at 17 k-points, cell with vacuum): from 96 s (84 atoms, 6 k-points) to 7.6 min (140 atoms, 32 k-points) on 16 vCPUs (AMD EPYC), summing to 13 min.", "r²SCAN single point with band energies, 2 runs (14 atoms, bands at 1 k-point): 7 s (32 k-points) and 9 s (4×4×4 k-mesh) on 4 vCPUs (AMD EPYC).", "HSE06 single point with band energies (14 atoms, 4×4×4 k-mesh, bands at 2 k-points): 23 s on 16 vCPUs (AMD EPYC).", "HSE06 single point, 2 runs (84 atoms, 6 k-points, cell with vacuum): 1.8 to 4.7 h each on 32 vCPUs (AMD EPYC).", "HSE06 single point, unfinished (56 atoms, 4 k-points, cell with vacuum): 5.0 h on 16 vCPUs (AMD EPYC).", "HSE06 single point, unfinished (84 atoms, 8 k-points, cell with vacuum): 5.0 h on 32 vCPUs (AMD EPYC).", "Together these used 478 vCPU-hours.", "These runs were for 6 cuts of its faces together."]}}